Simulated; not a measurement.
{"series": "recombinative desorption, as a guest atom changes (reaction: H* + H* → H₂(g); crystal: GaN; face: (0001); cover of the other sites: H; at two neighbouring top atoms (Ga–H and Ga–H), with one top atom in four uncovered)", "what_changes": "a guest atom", "about": "These values are gathered from the members' own records, and the series may have further members that aren't given here. A pair of members is compared in the methods that have both. The methods disagree on it if two put it in opposite orders, each by more than any stated margin, and it's otherwise too close to tell if one is within that margin. Signs are counted likewise. A percentage is null where the mean size is within the margin. Agreement between methods doesn't show that they're right.", "quantities": [{"quantity": "the barrier from the lowest earlier minimum on the surface to the saddle, in eV", "methods_and_checks": ["Plane-wave PAW DFT on slabs in the DFT code, with no zero-point terms. A learned potential proposed the structures, r²SCAN+rVV10 converged them, and any other method is a single point on those. This sort of step missed our check against measurements. Against 6 measured barriers to the desorption of H₂ from Si, Ge and diamond, and of HCl and HBr from Ge, with zero-point terms added and the lowest of our mechanisms for each, r²SCAN+rVV10 was off by 0.33 eV on average (15% of their mean size), and too high in 4. On the same structures the error was 0.34 eV (15%) in HSE06-D3(BJ), 0.43 eV (19%) in rev-vdW-DF2, 0.49 eV (21%) in RPBE. Of 8 differences over 0.3 eV between those cases, r²SCAN+rVV10 had the right sign in 8, and was off by 0.63 eV (39%) on average. Most of the references rest on desorption peaks with an assumed prefactor, and are uncertain by about 15%. The largest misses, on diamond, are each for one mechanism. RPBE has no dispersion term, so can put a state that dispersion binds, as it does a large adsorbed molecule, far too high. The methods' agreement is therefore also counted without it."], "members": [{"member": "none", "r²SCAN+rVV10": 2.55, "HSE06-D3(BJ)": 2.68, "rev-vdW-DF2": 2.41, "RPBE": 2.34}, {"member": "with one Al atom in the nearest like top site that isn't bonded to the site", "r²SCAN+rVV10": 2.54, "HSE06-D3(BJ)": 2.67, "rev-vdW-DF2": 2.39, "RPBE": 2.32}, {"member": "with one In atom in the nearest like top site that isn't bonded to the site", "note": "Its own record lists a doubt.", "r²SCAN+rVV10": 2.55, "HSE06-D3(BJ)": 2.67, "rev-vdW-DF2": 2.4, "RPBE": 2.33}, {"member": "with one Mg atom in the nearest like top site that isn't bonded to the site", "note": "Only a later part of the step has a saddle."}, {"member": "with one Sc atom in the nearest like top site that isn't bonded to the site", "note": "Its value was withheld."}, {"member": "with one Si atom in the nearest like top site that isn't bonded to the site", "note": "Its own record lists a doubt.", "r²SCAN+rVV10": 2.11, "HSE06-D3(BJ)": 2.16, "rev-vdW-DF2": 1.82, "RPBE": 1.84, "ωB97M-V": 2.29}], "agreement": {"margin": 0.03, "all methods but RPBE": {"on_each_member's_sign": {"agree": 4, "disagree": 0}, "on_each_pair's_order": {"agree": 3, "disagree": 0, "too_close_to_tell": 3}}, "all methods": {"on_each_member's_sign": {"agree": 4, "disagree": 0}, "on_each_pair's_order": {"agree": 3, "disagree": 0, "too_close_to_tell": 3}}, "HSE06-D3(BJ) against r²SCAN+rVV10": {"on_each_member's_sign": {"agree": 4, "disagree": 0}, "on_each_pair's_order": {"agree": 3, "disagree": 0, "too_close_to_tell": 3}, "mean_difference": 0.108, "mean_absolute_difference_as_percent_of_the_mean_size": 4.4, "mean_absolute_difference_in_changes_between_members_as_percent_of_their_mean_size": 18.8}, "rev-vdW-DF2 against r²SCAN+rVV10": {"on_each_member's_sign": {"agree": 4, "disagree": 0}, "on_each_pair's_order": {"agree": 3, "disagree": 0, "too_close_to_tell": 3}, "mean_difference": -0.182, "mean_absolute_difference_as_percent_of_the_mean_size": 7.5, "mean_absolute_difference_in_changes_between_members_as_percent_of_their_mean_size": 33.8}, "RPBE against r²SCAN+rVV10": {"on_each_member's_sign": {"agree": 4, "disagree": 0}, "on_each_pair's_order": {"agree": 3, "disagree": 0, "too_close_to_tell": 3}, "mean_difference": -0.23, "mean_absolute_difference_as_percent_of_the_mean_size": 9.4, "mean_absolute_difference_in_changes_between_members_as_percent_of_their_mean_size": 13.5}}}, {"quantity": "the largest rise on the whole way from the reactants to the products, any desorption included, in eV", "methods_and_checks": ["Plane-wave PAW DFT on slabs in the DFT code, with no zero-point terms. A learned potential proposed the structures, r²SCAN+rVV10 converged them, and any other method is a single point on those. This sort of step missed our check against measurements. Against 6 measured barriers to the desorption of H₂ from Si, Ge and diamond, and of HCl and HBr from Ge, with zero-point terms added and the lowest of our mechanisms for each, r²SCAN+rVV10 was off by 0.33 eV on average (15% of their mean size), and too high in 4. On the same structures the error was 0.34 eV (15%) in HSE06-D3(BJ), 0.43 eV (19%) in rev-vdW-DF2, 0.49 eV (21%) in RPBE. Of 8 differences over 0.3 eV between those cases, r²SCAN+rVV10 had the right sign in 8, and was off by 0.63 eV (39%) on average. Most of the references rest on desorption peaks with an assumed prefactor, and are uncertain by about 15%. The largest misses, on diamond, are each for one mechanism. RPBE has no dispersion term, so can put a state that dispersion binds, as it does a large adsorbed molecule, far too high. The methods' agreement is therefore also counted without it."], "members": [{"member": "none", "r²SCAN+rVV10": 2.55, "HSE06-D3(BJ)": 2.68, "rev-vdW-DF2": 2.41, "RPBE": 2.34}, {"member": "with one Al atom in the nearest like top site that isn't bonded to the site", "r²SCAN+rVV10": 2.54, "HSE06-D3(BJ)": 2.67, "rev-vdW-DF2": 2.39, "RPBE": 2.32}, {"member": "with one In atom in the nearest like top site that isn't bonded to the site", "note": "Its own record lists a doubt.", "r²SCAN+rVV10": 2.55, "HSE06-D3(BJ)": 2.67, "rev-vdW-DF2": 2.4, "RPBE": 2.33}, {"member": "with one Mg atom in the nearest like top site that isn't bonded to the site", "note": "Only a later part of the step has a saddle."}, {"member": "with one Sc atom in the nearest like top site that isn't bonded to the site", "note": "Its value was withheld."}, {"member": "with one Si atom in the nearest like top site that isn't bonded to the site", "note": "Its own record lists a doubt.", "r²SCAN+rVV10": 2.24, "HSE06-D3(BJ)": 2.39, "rev-vdW-DF2": 2.03, "RPBE": 1.84, "ωB97M-V": 2.54}], "agreement": {"margin": 0.03, "all methods but RPBE": {"on_each_member's_sign": {"agree": 4, "disagree": 0}, "on_each_pair's_order": {"agree": 3, "disagree": 0, "too_close_to_tell": 3}}, "all methods": {"on_each_member's_sign": {"agree": 4, "disagree": 0}, "on_each_pair's_order": {"agree": 3, "disagree": 0, "too_close_to_tell": 3}}, "HSE06-D3(BJ) against r²SCAN+rVV10": {"on_each_member's_sign": {"agree": 4, "disagree": 0}, "on_each_pair's_order": {"agree": 3, "disagree": 0, "too_close_to_tell": 3}, "mean_difference": 0.133, "mean_absolute_difference_as_percent_of_the_mean_size": 5.4, "mean_absolute_difference_in_changes_between_members_as_percent_of_their_mean_size": 9.6}, "rev-vdW-DF2 against r²SCAN+rVV10": {"on_each_member's_sign": {"agree": 4, "disagree": 0}, "on_each_pair's_order": {"agree": 3, "disagree": 0, "too_close_to_tell": 3}, "mean_difference": -0.162, "mean_absolute_difference_as_percent_of_the_mean_size": 6.6, "mean_absolute_difference_in_changes_between_members_as_percent_of_their_mean_size": 22.3}, "RPBE against r²SCAN+rVV10": {"on_each_member's_sign": {"agree": 4, "disagree": 0}, "on_each_pair's_order": {"agree": 3, "disagree": 0, "too_close_to_tell": 3}, "mean_difference": -0.263, "mean_absolute_difference_as_percent_of_the_mean_size": 10.6, "mean_absolute_difference_in_changes_between_members_as_percent_of_their_mean_size": 60.6}}}, {"quantity": "the reaction energy, in eV"}]}